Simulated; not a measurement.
{"formula": "Zn4Te3Se", "space_group": "P-43m", "property": "Bader charges", "method": {"name": "r²SCAN+rVV10, with Bader's analysis of the density", "program": "our DFT code", "known_error": "In our tests on over 100 crystals, our DFT code's and VASP's mean charges of an element differed by 0.01 e in the median, and by about 0.3 e at most, in perchlorates, where our DFT code's match a calculation with all the electrons."}, "notes": ["A Bader charge is not an oxidation state: in a salt it's usually smaller, and in an alloy it also counts how the atoms share the space.", "Our own script averages the atoms' charges, and gives any maximum of the density on a bond between two like atoms of a non-metal or metalloid to those atoms.", "The values leave out spin–orbit coupling.", "The remaining notes are on the crystal's structure and ground state.", "The gap in r²SCAN+rVV10 is typically 20 to 30% too narrow, by our tests.", "With spin–orbit coupling a gap in r²SCAN+rVV10 is usually too narrow, so it needn't be nearer the real one than the gap without."], "structure": {"cell": {"a": 5.974}, "sites": [["Zn", "4e", 0.2406, 0.2406, 0.2406], ["Te", "3c", 0, 0.5, 0.5], ["Se", "1a", 0, 0, 0]], "relaxed_in": "r²SCAN+rVV10", "starting_structure": "an ordered model of a disordered alloy, made by putting other elements into a structure from the Materials Project or the Crystallography Open Database and relaxing it with the learned potential PET-OMat"}, "values": {"mean_charges_e": {"Zn": 0.65, "Te": -0.6, "Se": -0.82}, "mean_basin_volumes_Å3": {"Zn": 16.3, "Te": 38.7, "Se": 32.1}}, "ground_state": {"method": "r²SCAN+rVV10", "program": "our DFT code", "energy_above_hull_meV_per_atom": 18, "magnetic_order": "none"}, "run_times": {"this_property": ["Our DFT code, r²SCAN+rVV10 single point with Bader charges (8 atoms, 256 k-points): 11 s on 4 vCPUs (AMD EPYC)."]}}